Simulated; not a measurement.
{"formula": "Ca5AuSn4", "space_group": "P4/mmm", "property": "plasma frequency and Fermi velocity", "method": {"name": "r²SCAN", "program": "The DFT code and BoltzTraP2 26.3.1", "known_error": "In our tests on 28 metals, its plasma frequencies missed the measured ones by 13% in the median and were mostly too high, most of all in the magnets Fe and FeSn, at 1.7 and 2.6 times the measured."}, "notes": ["BoltzTraP2 interpolated the bands from 210 irreducible k-points. The sums over the Fermi surface are at 300 K, without spin–orbit coupling. The plasma frequency is Drude's, unscreened. All electrons are taken to have one mean free path λ, which isn't calculated. Correlations that make electrons heavier are left out."], "values": {"plasma_frequency_eV": 5.41, "rms_fermi_velocity_1e5_m_per_s": 9.06, "resistivity_times_mean_free_path_1e-16_ohm_m2": 16.6, "lowest_plasma_frequency_eV": 2.19, "highest_plasma_frequency_eV": 6.44, "resistivity_times_mean_free_path_along_best_axis_1e-16_ohm_m2": 12.0, "resistivity_times_mean_free_path_along_worst_axis_1e-16_ohm_m2": 66.7}, "structure": {"cell": {"a": 3.535, "c": 21.571}, "sites": [["Ca", "1a", 0, 0, 0], ["Ca", "2g", 0, 0, 0.2087], ["Ca", "2g", 0, 0, 0.4144], ["Au", "1d", 0.5, 0.5, 0.5], ["Sn", "2h", 0.5, 0.5, 0.1044], ["Sn", "2h", 0.5, 0.5, 0.3127]], "relaxed_in": "r²SCAN", "starting_structure": "a calculated one from the Alexandria database"}, "ground_state": {"method": "r²SCAN", "program": "dft", "energy_above_hull_meV_per_atom": 54, "magnetic_order": "none"}, "notes_on_the_results": {"notes": ["The plasma frequency is 6.44 eV in the ab plane and 2.19 along c, with a root mean square of 5.41. On their own k-mesh, these sums have 0.37 states per eV and atom at the Fermi level.", "The resistivity times λ is 12.0 × 10⁻¹⁶ Ω m² in the ab plane and 66.7 along c, with a harmonic mean of 16.6."]}, "run_times": {"this_property": ["r²SCAN single point with band energies (10 atoms, 162 k-points, bands at 56 k-points): 20 s on 4 vCPUs (AMD EPYC).", "r²SCAN single point with band energies, 4 runs (10 atoms, 162 k-points): from 14 s (bands at 100 k-points) to 48 s (bands at 320 k-points) on 16 vCPUs, summing to 1.9 min.", "BoltzTraP2, band interpolation and Boltzmann transport, 3 runs (10 atoms, 9 bands): from 11 s (210 irreducible k-points) to 21 s (56 irreducible k-points) on 4 vCPUs (AMD EPYC), summing to 48 s.", "Together these used 35 vCPU-minutes."]}}